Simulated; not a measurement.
{"formula": "TbAg2O4", "space_group": "C2/c", "property": "Bader charges", "method": {"name": "r²SCAN, with Bader's analysis of the density", "program": "our DFT code", "known_error": "In our tests on ten compounds of lanthanides with 4f in the core, our DFT code's charge on the lanthanide was 0.03 to 0.08 e higher than VASP's, and no other element's differed by more."}, "notes": ["Sites are numbered by element in the order of the structure's list, and are given only where an element's atoms differ by 0.05 e or more.", "A Bader charge is not an oxidation state: in a salt it's usually smaller, and in an alloy it also counts how the atoms share the space.", "Our own script averages the atoms' charges, and gives any maximum of the density on a bond between two like atoms of a non-metal or metalloid to those atoms.", "The remaining notes are on the crystal's structure and ground state.", "Tb is calculated as trivalent, with its 4f electrons held in the core, so their moment and levels are left out. Its PAW file is pslibrary's, regenerated with an added f projector that was set by agreement with VASP.", "Tb's filled 4f level can really lie above the anions' bands, and narrow the gap greatly.", "r²SCAN can choose the wrong magnetic order, or give one to a crystal that really has none."], "caution": "The crystal's structure or ground state is in some doubt; see the notes after the results.", "values": {"mean_charges_e": {"Ag": 1.01, "Tb": 2.25, "O": -1.07}, "charges_of_unlike_sites_e": {"Ag1": 0.92, "Ag2": 1.1}, "mean_basin_volumes_Å3": {"Ag": 14.2, "Tb": 13.4, "O": 11.7}}, "structure": {"cell": {"a": 8.191, "b": 10.059, "c": 5.879, "beta": 133.11}, "sites": [["Ag", "4a", 0, 0, 0], ["Ag", "4c", 0.25, 0.25, 0], ["Tb", "4e", 0, 0.3753, 0.25], ["O", "8f", 0.1678, 0.1839, 0.2317], ["O", "8f", 0.1852, 0.4289, 0.0794]], "relaxed_in": "r²SCAN", "starting_structure": "a guess, made by putting other elements into another crystal's structure, and relaxing or resizing it with learned potentials"}, "ground_state": {"method": "r²SCAN", "program": "our DFT code", "energy_above_hull_meV_per_atom": 0, "magnetic_order_without_4f_moments": "antiferromagnetic"}, "notes_on_the_results": {"notes": ["The remaining notes are on the crystal's structure and ground state.", "Without a U, the gap in r²SCAN of a compound with moments on an open d shell can be several times too narrow."]}, "run_times": {"this_property": ["Our DFT code, r²SCAN single point with Bader charges (28 atoms, 270 k-points, spin-polarised): 2.4 min on 16 vCPUs (Intel Xeon)."]}}